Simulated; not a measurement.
{"fragment": "CH2CH2OH", "formula": "C2H5O", "covered_by": "(MeCp)*, 3 in the cell, or 1.9 a nm²", "abbreviations": {"MeCp": "methylcyclopentadienyl, C6H7"}, "face": "Rh(111)", "about": "Part of a network of reactions for the thermal atomic layer deposition of Rh on itself. The slab was cut from the crystal at rev-vdW-DF2's lattice (a = 3.811 Å), and is 6.6 Å thick, with its lowest 50% of atoms held. In rev-vdW-DF2's tests of this slab with Cl, CO and an adatom, a finer k-mesh than the energies' moved an energy of adsorption by up to 0.01 eV (0.6%), a wider cell (where the site was the same) by 0.04 eV (2.1%), and more held layers by 0.06 eV (3.0%), where the percentages are of those energies' mean size. The clean slab has no moment in rev-vdW-DF2, but r²SCAN+rVV10 has a magnetic state that is 3 meV an atom lower, which isn't used.", "method": "Plane-wave PAW DFT in our DFT code. rev-vdW-DF2 made the structures and vibrations, from starts that learned potentials proposed, and r²SCAN+rVV10, optB88-vdW and RPBE are single points on those structures. optB88-vdW is close kin to rev-vdW-DF2, so their agreement shows little. RPBE has no dispersion, so it binds large fragments too weakly, to the slab and to each other. A star marks what is adsorbed. Energies are electronic, with no zero-point energy unless they say so. PET-MAD ran with D3 dispersion. The slab is Rh100, with its lowest 50 atoms held, in a cell of 1.57 nm² by 25 Å, with a dipole correction. Its k-mesh is 2×2 shifted for structures and 3×3 for energies, which are extrapolated from a Gaussian smearing of 0.2 eV. Each energy had a search for lower electronic states. rev-vdW-DF2's also tested for a magnet, and the other methods have spin only where it found one. In a bond or a structure the slab's atoms are marked (s) and the layer's (l), and z is from the slab's highest atom under the layer alone. Atoms count as bonded within 1.22 times the sum of their covalent radii plus 0.1 Å, and hollows of different stacking aren't told apart. Wavenumbers are with the slab held still, so by the reduced mass the stretch of a bond to one of its atoms is too low, by up to about half where that atom is much the lighter. The layer is held still too, so the stretch of a heavy atom's bond to one of its light atoms can be several times too low. The layer's copies are spectators, and whatever the equation names is added to them. Every structure has that same count, which stay whole on the slab but are arranged anew, and its energy is taken against the layer alone, as its own search arranged it, which needn't be the lowest way. What is added can squeeze the spectators into the rest of a small cell, which can cost more than on a wide face at this coverage. Only a metal atom that is added, bare or in a complex, may bond to spectators, and not if one of its ligands is their like. Any other bond to one counts as another species, and so as another step. Whether such a layer would form, or last at a process's temperature, isn't tested here.", "the_layer_alone_in_rev-vdW-DF2": {"copies_by_their_bonds": {"C to 1 Rh (×5)": 3}}, "known_errors": ["Against 9 binding energies of H, O and small molecules on Ru, Rh and Ir, derived from measurements, the mean absolute error was 0.33 eV (29% of the mean size) in rev-vdW-DF2, 0.49 (43%) in r²SCAN+rVV10, 0.33 (29%) in optB88-vdW and 0.29 (25%) in RPBE. In rev-vdW-DF2, all of them were too strong. RPBE's error is mostly that of NH₃ and two alkanes, which it binds too weakly or not at all. In rev-vdW-DF2, 7 differences between them of over 0.2 eV (0.61 on average) were 25% off, and 100% had the right sign. So rev-vdW-DF2 missed our pass mark (0.2 eV and 25%, with differences under 50% off and 85% right in sign). Trends between faces are barely tested. No measured case had a halogen, a precursor or a large ligand, or was on Mo or a compound.", "That check is of clean faces. Among spectators only two values were checked, water's binding among O on Ru and CO's barrier to burning among O on Rh (with 0.44 of a layer, against the measured 0.5), and the mean absolute error was 0.18 eV (20% of the mean size) in rev-vdW-DF2, 0.33 (37%) in r²SCAN+rVV10, 0.18 (21%) in optB88-vdW and 0.27 (30%) in RPBE. These are too few for a pass.", "A lower arrangement may exist. A fragment that is no step's reactant has seldom had such a start.", "Of 161 random states and tops on covered faces, a search twice as long from another seed found one lower by over 0.1 eV for 29 (18%), by 1.12 eV at most, and only a higher one for 25. It found one for 1 of the 2 that had none.", "In 14 random cases with no spin in the narrower cells, VASP's r²SCAN+rVV10 gave the saddles' heights over their two ends within 0.008 eV of this program's on average (1.0% of their mean size), and 0.04 eV at worst."], "search": "The learned potential PET-MAD relaxed 73 starts, and then 48 changes to the lowest. Some were set aside, as a spectator broke up (8 starts); it bonded to a spectator (5 starts); it broke up (3 starts). Another learned potential relaxed the lowest again. DFT relaxed 4 of the proposed structures.", "reaction": "2 CH4(g) + H2O(g) → CH2CH2OH* + 2.5 H2(g)", "its_energy_eV": {"covered": {"rev-vdW-DF2": 1.54, "r²SCAN+rVV10": 1.56, "optB88-vdW": 1.44, "RPBE": 2.93, "range": "1.49 eV, 80% of their mean size (0.12 eV without RPBE)", "signs": "agree"}, "clean": {"rev-vdW-DF2": 1.39, "r²SCAN+rVV10": 1.38, "optB88-vdW": 1.34, "RPBE": 2.63}}, "rise_from_the_clean_face_eV": {"rev-vdW-DF2": 0.14, "r²SCAN+rVV10": 0.18, "optB88-vdW": 0.1, "RPBE": 0.3, "range": "0.20 eV, 111% of their mean size (0.08 eV without RPBE)", "signs": "agree"}, "in_rev-vdW-DF2": {"bonded": "C to 1 Rh; O to 1 Rh", "bonded_on_the_clean_face": "C to 1 Rh; O to 1 Rh", "bonds_to_the_slab_Å": {"C1–Rh(s)": [2.09], "O7–Rh(s)": [2.3]}, "own_bonds_Å": {"C1–H2": 1.1, "C1–H3": 1.1, "C1–C4": 1.51, "C4–H5": 1.11, "C4–H6": 1.1, "C4–O7": 1.46, "O7–H8": 0.98}, "bader_charge_e": -0.18, "bader_charges_e": {"C1": -0.12, "H2": -0.01, "H3": -0.01, "C4": 0.43, "H5": -0.0, "H6": 0.01, "O7": -1.03, "H8": 0.54}, "work_function_eV": {"the_layer_alone": 3.85, "with_it": 3.74}, "wavenumbers_cm-1": "82 112 118 205 240 391 463 522 646 838 889 1001 1039 1065 1205 1270 1336 1382 1419 2865 2903 2915 2951 3453", "to_the_nearest_spectators_Å": ["O7–H(l) 2.51", "H3–H(l) 2.58", "H2–H(l) 2.88"], "structure_Å": "C1 0.00 0.00 2.03; H2 0.17 -1.04 2.35; H3 -1.00 0.30 2.39; C4 1.07 0.88 2.63; H5 0.98 0.94 3.73; H6 2.08 0.51 2.38; O7 1.05 2.25 2.12; H8 0.11 2.55 2.09; Rh(s) -0.07 0.01 -0.07; Rh(s) 1.28 2.35 -0.16; H(l) 3.26 3.42 2.32; H(l) -3.32 1.44 2.46; H(l) 1.82 -3.40 2.35"}, "notes": ["Some of the clean face's values are from a cell of another width."], "run_times": ["a search for a fragment's layers with the learned potential PET-MAD (191 atoms): 3,828 s on 16 vCPUs (AMD EPYC).", "anneals by molecular dynamics, and relaxations with a learned potential, and not DFT (139 atoms): 109 s on one shared H100.", "relaxations with a learned potential, and not DFT, 2 runs (139 to 147 atoms): 2 s each on one shared H100.", "rev-vdW-DF2 relaxation of a slab in our DFT code, 8 runs (139 to 147 atoms): 227 to 1,220 s each on 16 vCPUs (AMD EPYC, Intel Xeon).", "a run of our DFT code that needed more memory (139 atoms): 1,418 s on 16 vCPUs (AMD EPYC).", "rev-vdW-DF2 single point on a slab in our DFT code, with a search for lower electronic states (139 atoms): 635 s on 32 vCPUs (AMD EPYC).", "a search for a fragment's poses with the learned potential PET-MAD (108 atoms): 574 s on 16 vCPUs (Intel Xeon).", "a search for a fragment's poses among spectators with the learned potential PET-MAD (147 atoms): 606 s on 16 vCPUs (AMD EPYC).", "rev-vdW-DF2 single point on a slab in our DFT code, with a search for lower electronic states, 3 runs (139 to 147 atoms): 92 to 2,407 s each on 16 vCPUs (AMD EPYC, Intel Xeon).", "r²SCAN+rVV10 single point on a slab in our DFT code, with a search for lower electronic states, 2 runs (139 to 147 atoms): 464 to 1,041 s each on 16 vCPUs (AMD EPYC, Intel Xeon).", "optB88-vdW single point on a slab in our DFT code, with a search for lower electronic states, 2 runs (139 to 147 atoms): 115 to 456 s each on 16 vCPUs (AMD EPYC, Intel Xeon).", "RPBE single point on a slab in our DFT code, with a search for lower electronic states, 2 runs (139 to 147 atoms): 117 to 133 s each on 16 vCPUs (AMD EPYC, Intel Xeon).", "rev-vdW-DF2 force constants of an adsorbate by finite differences in our DFT code, 2 runs (147 atoms): 867 to 945 s each on 16 vCPUs (AMD EPYC)."]}